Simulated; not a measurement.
{"formula": "Pt2Bi3Te", "space_group": "P2_1", "property": "relaxed structure and formation energy", "method": {"name": "r²SCAN+rVV10", "program": "dft"}, "notes": ["A learned potential took the relaxation's first steps, and DFT finished it. No distortion of lower symmetry was looked for, except any that an order of spins or orbitals brings, so the crystal may be unstable against one.", "The values with spin–orbit coupling rest on a further run, with no atom moved. All the others leave it out. In our tests on four compounds of Pb, formation energies lay 0.12 eV per atom below measured enthalpies on average without the coupling, and 0.03 below with it.", "The hull is built from a list of measured and predicted phases of these elements, in the same method. Most of those were relaxed by a learned potential and then loosely by DFT, which in a few left the potential's cell as it was.", "In our tests the cohesive energies of 22 transition metals missed by 0.4 eV per atom on average, and a compound carries its elements' errors in proportion.", "Without spin–orbit coupling, which lowers free atoms of Tl, Pb, Bi and Po, the cohesive energy is too high.", "The states at the Fermi level are averaged over about 0.1 eV.", "A label such as Pt1 counts that element's sites, in the structure's order.", "The formation energy is relative to fcc Pt, rhombohedral Bi and trigonal Te."], "caution": "Some of these results are doubtful; see the notes after them.", "values": {"formation_energy_eV_per_atom": -0.313, "energy_above_hull_meV_per_atom": 9, "cohesive_energy_eV_per_atom": 4.04, "band_gap_eV": 0.0, "states_at_fermi_level_per_eV_per_atom": 0.43, "unenhanced_sommerfeld_coefficient_mJ_per_K2_per_mol_of_atoms": 1.01, "density_g_per_cm3": 12.59, "volume_Å3_per_atom": 25.16, "magnetic_order": "none", "formation_energy_with_spin_orbit_eV_per_atom": -0.242, "band_gap_with_spin_orbit_eV": 0.0, "states_at_fermi_level_with_spin_orbit_per_eV_per_atom": 0.43, "dimensions_of_bonding": 3, "is_polar": true, "nearest_neighbours_Å": {"Pt–Te": 2.73, "Pt–Bi": 2.77}, "neighbours": {"Pt1": "2 Te at 2.75 and 2.76 Å and 4 Bi (1 at 2.78, 1 at 2.79 and 2 at 2.80 Å)", "Pt2": "1 Te at 2.73 Å and 5 Bi (2 at 2.77 and 3 at 2.78 Å)", "Bi1": "3 Pt (1 at 2.77 and 2 at 2.78 Å) and 1 Bi at 2.99 Å", "Bi2": "3 Pt (1 at 2.77, 1 at 2.78 and 1 at 2.79 Å) and 1 Bi at 2.99 Å", "Bi3": "3 Pt (1 at 2.78 and 2 at 2.80 Å) and 1 Te at 3.00 Å [2 more Te at 3.73 Å]", "Te": "3 Pt (1 at 2.73, 1 at 2.75 and 1 at 2.76 Å) and 1 Bi at 3.00 Å"}, "lowest_mixture_of_other_formulas": [{"formula": "PtBi2", "space_group": "Pbca", "share_of_atoms": 0.5, "formation_energy_eV_per_atom": -0.274, "structure_is_from": "the Materials Project"}, {"formula": "BiPtTe", "space_group": "P2_13", "share_of_atoms": 0.5, "formation_energy_eV_per_atom": -0.368, "structure_is_from": "the Materials Project"}], "energy_above_that_mixture_meV_per_atom": 9}, "structure": {"cell": {"a": 6.712, "b": 6.714, "c": 6.7, "beta": 90.56}, "sites": [["Pt", "2a", 0.2459, 0, -0.0002], ["Pt", "2a", 0.2491, 0.4961, 0.4963], ["Bi", "2a", 0.1199, 0.8677, 0.3711], ["Bi", "2a", 0.3792, 0.1259, 0.6276], ["Bi", "2a", 0.3772, 0.6263, 0.8705], ["Te", "2a", 0.1228, 0.3688, 0.1297]], "relaxed_in": "r²SCAN+rVV10", "before_relaxation": {"source": "a guess, made by putting other elements into another crystal's structure, and relaxing or resizing it with learned potentials", "space_group": "P2_1", "cell": {"a": 6.739, "b": 6.751, "c": 6.742, "beta": 90.91}, "sites": [["Pt", "2a", 0.2441, 0, 0.0016], ["Pt", "2a", 0.2482, 0.4952, 0.493], ["Bi", "2a", 0.1215, 0.8694, 0.3738], ["Bi", "2a", 0.3792, 0.1259, 0.6299], ["Bi", "2a", 0.3788, 0.6276, 0.8672], ["Te", "2a", 0.1247, 0.3701, 0.1259]]}}, "notes_on_the_results": {"notes": ["Learned potentials relaxed some other structures of this formula and put them higher, and DFT didn't calculate them, so one may still be lower. The nearest is in space group P-3m1, and is estimated to lie about 30 meV per atom higher.", "The relaxed crystal is itself among the listed phases, one built by analogy with a form of Pt₂Bi₃Sb.", "No lower state came from starting with parallel spins."], "on_the_method": {"known_error": "On compounds with a large volume per atom in our tests, it missed measured formation enthalpies by 0.06 eV per atom and volumes by 1.7% on average. Its competing phases and elements may have used any of our builds. Put on one zero, their energies agreed within 0.13 meV per atom in nine of ten, but about one magnetic run in fifty ended in another state."}}, "run_times": {"relaxation_and_ground_state": ["The learned potential PET-MAD, first guess at the structure, which DFT may not use (12 atoms): 15 s on 4 vCPUs (AMD EPYC).", "r²SCAN+rVV10 single point (12 atoms, 36 k-points, spin-polarised): 64 s on 4 vCPUs (Intel Xeon).", "r²SCAN+rVV10 single point, 4 runs (12 atoms): from 5 s (108 k-points, light settings) to 15 s (288 k-points) on 16 vCPUs (AMD EPYC), summing to 42 s.", "r²SCAN+rVV10 relaxation (12 atoms, 128 k-points, 7 steps): 17 s on 16 vCPUs (AMD EPYC).", "r²SCAN+rVV10 single point with band energies (12 atoms, 150 k-points, bands at 236 k-points): 64 s on 16 vCPUs (Intel Xeon).", "r²SCAN+rVV10 single point with density of states (12 atoms, 54 k-points, 432-point k-mesh for the density of states): 35 s on 16 vCPUs (Intel Xeon).", "r²SCAN+rVV10+SOC single point with density of states (12 atoms, 54 k-points, 432-point k-mesh for the density of states): 80 s on 16 vCPUs (AMD EPYC).", "Together these used 69 vCPU-minutes."]}}